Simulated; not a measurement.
{"formula": "BaNd2ZnO5", "space_group": "I4/mcm", "property": "refractive index and optical absorption", "method": {"name": "r²SCAN by independent particles, moved to HSE06's gap, without excitons, local fields, phonons or spin–orbit coupling", "program": "our DFT code"}, "notes": ["The 4f electrons of Nd are held in the core, so every transition from or to them is missing, and the real crystal can absorb light below these onsets.", "Coordinates of k are in the reciprocal axes of the conventional cell.", "The remaining notes are on the crystal's structure and ground state.", "Nd is calculated as trivalent, with its 4f electrons held in the core, so their moment and levels are left out. Its PAW file is pslibrary's, regenerated with an added f projector that was set by agreement with VASP.", "The gap in r²SCAN is usually too narrow, but the 4f levels that are left out, above all Pr's and Tb's, can really lie inside a wide gap, and make the real one narrower still."], "values": {"refractive_index_at_long_wavelengths": 2.03, "electronic_permittivity": 4.14, "refractive_index_at_589_nm": 2.07, "refractive_index_at_589_nm_by_polarisation": {"across c": 2.08, "along c": 2.06}, "birefringence_at_long_wavelengths": 0.015, "birefringence_at_589_nm": 0.016, "abbe_number": 38, "onset_of_direct_absorption_at_1_per_μm_eV": 5.34, "onset_above_band_gap_eV": 0.81, "onset_of_direct_absorption_at_10_per_μm_eV": 5.74, "direct_absorption_at_589_nm_per_μm": 0, "efficiency_of_an_ideal_solar_cell_0.5_μm_thick_by_direct_absorption_percent": 0.0}, "structure": {"cell": {"a": 6.771, "c": 11.561}, "sites": [["Ba", "4a", 0, 0, 0.25], ["Nd", "8h", 0.1726, 0.6726, 0], ["Zn", "4b", 0, 0.5, 0.25], ["O", "4c", 0, 0, 0], ["O", "16l", 0.1442, 0.6442, 0.3687]], "relaxed_in": "r²SCAN", "starting_structure": "a measured one from the Crystallography Open Database"}, "ground_state": {"method": "r²SCAN", "program": "our DFT code", "energy_above_hull_meV_per_atom": 0, "magnetic_order_without_4f_moments": "none"}, "notes_on_the_results": {"notes": ["Every transition is moved up by 1.00 eV, which makes the least direct gap 4.73 eV, as in HSE06. The band gap in HSE06 is 4.53 eV, and without phonons nothing is absorbed between the two.", "The transition across r²SCAN's least direct gap, at the zone-boundary point k = (0, 0, 1), is forbidden or nearly so: its Kane energy 2|p|²/m is under 0.01 eV. The first transition at that point whose mean Kane energy is 1 eV or more lies 1.05 eV higher.", "Direct absorption that is under 1 per μm, but can still matter in a thick piece, begins at the least direct gap of 4.73 eV.", "Some polarisation reaches 1 per μm at 5.33 eV, and at 5.48 eV all of them do, a spread of 0.16 eV. By axis, it is first reached at 5.33 eV across c and 5.48 eV along c.", "Up to 12 eV, the mean ε₂, smoothed, has peaks of 6.6 at 8.1 eV and 6.2 at 8.6 eV.", "The onsets share the error of HSE06's gap. In our tests on crystals other than halides to which it gave 4 to 6 eV, HSE06 missed 14 measured band gaps by 0.4 eV on average, nearly always too narrow, and 28 edges of absorption by as much, either way."], "on_the_method": {"known_error": "We have no test with 4f electrons held in the core, and in our tests on 54 other crystals with direct gaps over 1.2 eV, it missed the refractive index measured below the gap by 3% on average."}}, "run_times": {"this_property": ["Our DFT code, HSE06 single point with band energies (18 atoms, 3×3×3 k-mesh, bands at 5 k-points): 66 s on 16 vCPUs (AMD EPYC).", "Our DFT code, r²SCAN single point with independent-particle optics, 2 runs (18 atoms, 75 k-points): 17 s (1 k-point for the optics, 63 empty bands) and 4.4 min (87 empty bands) on 4 vCPUs (AMD EPYC).", "Together these used 36 vCPU-minutes."]}}